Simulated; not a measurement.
{"formula": "CaHfCl6", "space_group": "P-31c", "property": "band gap under pressure", "method": {"name": "r²SCAN+rVV10, from cells of slightly less and more volume with the shape and atoms relaxed, at 0 K", "program": "dft", "known_error": "In our tests of r²SCAN on nine mostly stiff crystals without moments, the gap's dE/d ln V was on average 1.0 eV from the measured one and its dE/dP 7 meV per GPa, though a soft crystal's error per GPa can be many times that."}, "notes": ["Its molecules, chains or layers are only weakly bound to one another, so the modulus, and any slope per GPa, is rough.", "The slopes leave out spin–orbit coupling, which can change them.", "The remaining notes are on the crystal's structure and ground state.", "The gap of a halide in r²SCAN+rVV10 is typically 25 to 35% too narrow, by our tests."], "values": {"gap_slope_with_pressure_meV_per_GPa": -165, "gap_slope_with_log_volume_eV": 2.21, "least_direct_gap_slope_with_log_volume_eV": 1.52, "hydrostatic_bulk_modulus_GPa": 13.4}, "structure": {"cell": {"a": 6.687, "c": 11.598}, "sites": [["Ca", "2a", 0, 0, 0.25], ["Hf", "2c", "1/3", "2/3", 0.25], ["Cl", "12i", 0.0377, 0.3633, 0.1272]], "relaxed_in": "r²SCAN+rVV10", "starting_structure": "a guess, made by putting other elements into another crystal's structure, and relaxing or resizing it with learned potentials"}, "ground_state": {"method": "r²SCAN+rVV10", "program": "dft", "energy_above_hull_meV_per_atom": 0, "band_gap_eV": 4.62, "band_gap_with_spin_orbit_eV": 4.55, "magnetic_order": "none"}, "notes_on_the_results": {"notes": ["With 2% less and more volume (steps of 0.02 in ln V), and the shape and atoms relaxed, the pressure changes by +0.29 and −0.24 GPa, which is a bulk modulus of 13.4 GPa. Each 1% of volume changes a by 0.23% and c by 0.54%.", "The r²SCAN+rVV10 gap changes by −45 meV when squeezed and by +43 meV when stretched, so dE/d ln V is 2.21 eV and dE/dP is −164.7 meV per GPa.", "The least direct gap changes by −32 meV when squeezed and by +29 meV when stretched, so its dE/d ln V is 1.52 eV and its dE/dP is −113.8 meV per GPa."]}, "run_times": {"this_property": ["r²SCAN+rVV10 relaxation in a fixed cell, 7 runs (16 atoms, 144 k-points): from 6 s (1 step) to 24 s (2 steps) on 16 vCPUs, summing to 1.7 min.", "r²SCAN+rVV10 single point with band energies, 3 runs (16 atoms, 32 k-points, bands at 18 k-points): 5 to 9 s each on 16 vCPUs, summing to 20 s.", "Together these used 32 vCPU-minutes."]}}